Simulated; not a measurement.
{"formula": "Y4ZnSe2S", "space_group": "P2/m", "property": "band gap", "method": {"name": "HSE06, without phonons or spin–orbit coupling", "program": "dft", "known_error": "In our tests HSE06 closed several narrow gaps, of up to 0.3 eV, and an optical one of 0.75 eV. A zero can also be false where the real crystal has a lower symmetry."}, "notes": ["The calculation keeps the crystal's symmetry, so it could miss a gap that needs orbitals or charges to order, or atoms to pair."], "structure": {"cell": {"a": 7.068, "b": 3.96, "c": 7.119, "beta": 108.46}, "sites": [["Y", "2m", 0.2525, 0, 0.7654], ["Y", "2n", 0.2459, 0.5, 0.2404], ["Zn", "1a", 0, 0, 0], ["Se", "1f", 0, 0.5, 0.5], ["Se", "1g", 0.5, 0, 0.5], ["S", "1e", 0.5, 0.5, 0]], "relaxed_in": "r²SCAN", "starting_structure": "a calculated one from the Alexandria database"}, "values": {"band_gap_eV": 0.0}, "ground_state": {"method": "r²SCAN", "program": "dft", "energy_above_hull_meV_per_atom": 24, "band_gap_eV": 0.0, "magnetic_order": "none"}, "run_times": {"this_property": ["HSE06 single point with band energies (8 atoms, 80 k-points, bands at 13 k-points): 25 s on 16 vCPUs (AMD EPYC)."]}}